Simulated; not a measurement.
{"formula": "Ru3Al2Sn", "space_group": "P4/mmm", "property": "Bader charges", "method": {"name": "r²SCAN, with Bader's analysis of the density", "program": "our DFT code", "known_error": "In our tests on over 100 crystals, our DFT code's and VASP's mean charges of an element differed by 0.01 e in the median, and by about 0.3 e at most, in perchlorates, where our DFT code's match a calculation with all the electrons."}, "notes": ["Sites are numbered by element in the order of the structure's list, and are given only where an element's atoms differ by 0.05 e or more.", "A Bader charge is not an oxidation state: in a salt it's usually smaller, and in an alloy it also counts how the atoms share the space.", "Our own script averages the atoms' charges, and gives any maximum of the density on a bond between two like atoms of a non-metal or metalloid to those atoms.", "Electrons between the atoms, as in an electride, count as an atom's unless the density has a maximum there.", "The values leave out spin–orbit coupling."], "values": {"mean_charges_e": {"Ru": -1.57, "Al": 2.01, "Sn": 0.69}, "charges_of_unlike_sites_e": {"Ru1": -2.09, "Ru2": -1.31}, "mean_basin_volumes_Å3": {"Ru": 20.2, "Al": 5.4, "Sn": 14.3}}, "structure": {"cell": {"a": 3.063, "c": 9.139}, "sites": [["Ru", "1a", 0, 0, 0], ["Ru", "2g", 0, 0, 0.3225], ["Al", "2h", 0.5, 0.5, 0.1569], ["Sn", "1d", 0.5, 0.5, 0.5]], "relaxed_in": "r²SCAN", "starting_structure": "a calculated one from the Alexandria database"}, "ground_state": {"method": "r²SCAN", "program": "our DFT code", "energy_above_hull_meV_per_atom": 29, "magnetic_order": "none"}, "run_times": {"this_property": ["Our DFT code, r²SCAN single point with Bader charges (6 atoms, 1,014 k-points): 13 s on 4 vCPUs (AMD EPYC)."]}}